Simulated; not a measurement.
{"formula": "FeGeSi30", "space_group": "P1", "property": "effective masses", "method": {"name": "r²SCAN without spin–orbit coupling or phonons, as the bare bands' conductivity masses, averaged over each edge's carriers at 300 K", "program": "The DFT code and BoltzTraP2 26.3.1", "known_error": "We have no test on the edges of a gap that may lie between d levels, whose masses depend strongly on the functional."}, "notes": ["A carrier's mass is the harmonic mean over directions.", "The distance to the next band is the least at one k-point, among the states within 0.1 eV of the edge.", "The calculated cell is nearly 16 copies of a smaller one. That folds the bands, so the next band can be the same one, brought from another wavevector.", "The remaining notes are on the crystal's structure and ground state.", "r²SCAN puts the magnetic metals Cr, Fe and Co too low in energy beside many of their compounds, so one that has been made can seem unstable, most of all where that element is among its competing phases.", "In an intermetallic compound, boride, carbide or silicide of a transition metal, the gap in r²SCAN can be too wide as well as too narrow."], "structure": {"cell": {"a": 8.589, "b": 9.408, "c": 9.41, "alpha": 70.52, "beta": 68.58, "gamma": 68.6}, "sites": [["Fe", "1a", -0.0001, -0.0002, 0], ["Ge", "1a", 0.7508, 0.6888, 0.1863], ["Si", "1a", 0.0006, 0.2464, 0.2497], ["Si", "1a", 0.0024, 0.4961, 0.2509], ["Si", "1a", 0.2392, 0.8195, 0.0596], ["Si", "1a", 0.248, 0.0615, 0.5653], ["Si", "1a", 0.2476, 0.5604, 0.8144], ["Si", "1a", 0.2472, 0.8133, 0.3109], ["Si", "1a", 0.2478, 0.5639, 0.0627], ["Si", "1a", 0.249, 0.3091, 0.8139], ["Si", "1a", 0.2503, 0.0606, 0.314], ["Si", "1a", 0.2498, 0.3112, 0.5634], ["Si", "1a", 0.4957, 0.6248, 0.3765], ["Si", "1a", 0.4974, 0.6243, 0.6259], ["Si", "1a", 0.4969, 0.875, 0.8743], ["Si", "1a", 0.499, 0.3759, 0.1251], ["Si", "1a", 0.4992, 0.8746, 0.6237], ["Si", "1a", 0.4996, 0.1235, 0.876], ["Si", "1a", 0.5007, 0.1254, 0.1249], ["Si", "1a", 0.5001, 0.3739, 0.3757], ["Si", "1a", 0.7487, 0.4367, 0.6874], ["Si", "1a", 0.7483, 0.6857, 0.935], ["Si", "1a", 0.7502, 0.1857, 0.6905], ["Si", "1a", 0.7507, 0.9377, 0.4362], ["Si", "1a", 0.7506, 0.1861, 0.4395], ["Si", "1a", 0.7502, 0.434, 0.9374], ["Si", "1a", 0.7597, 0.9439, 0.1798], ["Si", "1a", 0.9992, 0.75, 0.5002], ["Si", "1a", 0.9987, 0.75, 0.7514], ["Si", "1a", 0.9993, 0.9986, 0.761], ["Si", "1a", 0.9995, 0.2391, 0.0003], ["Si", "1a", 0.9998, 0.4987, 0.5011]], "relaxed_in": "r²SCAN", "starting_structure": "a calculated one from the Open Quantum Materials Database"}, "values": {"electron_mass_mₑ": 1.1, "electron_masses_by_direction_mₑ": {"at 2° from [011]": 0.62, "at 22° from [1−10]": 1.3, "at 15° from [11−1]": 2.6}, "electron_density_of_states_mass_mₑ": 3.2, "effective_density_of_conduction_states_at_300_K_per_cm3": 1.5e+20, "distance_to_the_next_conduction_band_eV": 0.03, "hole_mass_mₑ": 0.37, "hole_masses_by_direction_mₑ": {"at 9° from [011]": 0.21, "at 14° from [01−1]": 0.44, "at 12° from the normal to the bc plane": 0.78}, "hole_density_of_states_mass_mₑ": 0.78, "effective_density_of_valence_states_at_300_K_per_cm3": 1.7e+19, "distance_to_the_next_valence_band_eV": 0.28}, "ground_state": {"method": "r²SCAN", "program": "dft", "energy_above_hull_meV_per_atom": 107, "magnetic_order": "none"}, "run_times": {"this_property": ["r²SCAN single point with band energies, 6 runs (32 atoms, 36 k-points): from 37 s (bands at 42 k-points) to 1.8 min (bands at 272 k-points) on 16 vCPUs (AMD EPYC), summing to 8.2 min.", "BoltzTraP2, band interpolation and Boltzmann transport (32 atoms, 8 bands, 808 irreducible k-points): 24 s on 4 vCPUs (Intel Xeon).", "Together these used 2.2 vCPU-hours."]}}